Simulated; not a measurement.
{"formula": "CeCuGe", "space_group": "P6_3/mmc", "property": "magnetic ground state among collinear orders", "method": {"name": "r²SCAN", "program": "dft", "known_error": "On compounds of Ce, Yb and the actinides in our tests, it told rightly whether a magnet has a net moment or is an antiferromagnet in 29 of 41, and gave moments to 30 of 43 that have no magnetic order."}, "notes": ["The moments are spins alone, and a site's is that within a sphere whose radius is about 0.4 of its atom's shortest bond.", "The polarisation is averaged over about 0.1 eV.", "r²SCAN leaves the 4f electron of trivalent Ce at the Fermi level, which can make an insulator a metal. A partly filled 4f shell has several states in r²SCAN, and a calculation can end in one that is up to 0.1 eV per atom above the lowest.", "r²SCAN can give a metal moments that are too large, or that the real one lacks, and can choose the wrong order.", "The moment on Ce is the spin alone, without the orbital moment, which opposes the spin and is usually larger."], "caution": "Some of these results are doubtful; see the notes after them.", "structure": {"cell": {"a": 4.264, "c": 8.068}, "sites": [["Ce", "2a", 0, 0, 0], ["Cu", "2c", "1/3", "2/3", 0.25], ["Ge", "2d", "1/3", "2/3", 0.75]], "relaxed_in": "r²SCAN", "starting_structure": "a measured one from the Crystallography Open Database"}, "values": {"magnetic_order": "ferromagnetic", "kind_of_order_is_decided_in_this_method": false, "net_moment_μB_per_formula_unit": 1.03, "magnetisation_T": 0.19, "site_moments_μB": {"Ce": 0.97}, "spin_polarisation_at_fermi_level_percent": 79, "list_of_orders": [{"order": "parallel spins", "energy_meV_per_magnetic_atom": 0}, {"order": "spins opposed in half of the Ce–Ce pairs at 4.03 Å, none at 4.26 Å and none at 7.39 Å", "energy_meV_per_magnetic_atom": 1.4}, {"order": "spins opposed in all of the Ce–Ce pairs at 4.03 Å, none at 4.26 Å and none at 7.39 Å", "energy_meV_per_magnetic_atom": 3.0}, {"order": "spins opposed in all of the Ce–Ce pairs at 4.03 Å, 2/3 at 4.26 Å and 2/3 at 7.39 Å", "energy_meV_per_magnetic_atom": 3.1}]}, "measured": ["The measured magnetic order is ferromagnetic, down to 1.3 K, by magnetic susceptibility and heat capacity, on a polycrystal (Yang et al., Journal of Applied Physics, 1991).", "A real order can be non-collinear, or repeat over a longer distance than any of the few arrangements that are calculated.", "Measured: ordered moment 1.11 μB (for Ce, 1.5 K, neutron powder diffraction).", "Measured: saturation moment per atom 0.4 μB (powder, 4.2 K, magnetization to 35 T extrapolated to zero field)."], "ground_state": {"method": "r²SCAN", "program": "dft", "energy_above_hull_meV_per_atom": 0}, "notes_on_the_results": {"notes": ["By their coarse meshes of k-points, the list's energies can be several meV off.", "Learned potentials relaxed some other structures of this formula and put them higher, and DFT didn't calculate them, so one may still be lower.", "The magnetic order is undecided, since the lowest states are too close to rank with confidence. One of them has opposed spins and no net moment, and the values are for another.", "This is the lowest state found from eight collinear starts. The list's distances and energies, per Ce, are from rougher runs with fewer k-points, on the structure relaxed from parallel spins. With the full k-points, and relaxed only where that promised a gain, the best other state of short period lies 3.2 meV per Ce higher. An order that turns over less often, as with two layers up and two down, lies closer to parallel spins, at +1.5 meV per Ce with the full k-points, but isn't counted as the best other state. The list leaves out further states, from +4.0 up."]}}